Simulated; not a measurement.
{"formula": "Mn4SiO4(TeO3)Br2", "space_group": "P2_1/m", "property": "a calculation that gave no result", "of": {"calculation": "magnetocrystalline anisotropy", "settings": {"functional": "r2SCAN", "self-consistent": false}}, "method": {"name": "magnetocrystalline anisotropy, for the crystal as relaxed in r²SCAN+U+rVV10 (U = 1.7 eV on Mn)", "program": "dft"}, "notes": ["The remaining notes are on the crystal's structure and ground state.", "In our tests on oxides of divalent Mn or Ni, the gap in r²SCAN with a U was mostly too narrow, by up to 1.8 eV.", "r²SCAN+U+rVV10 can choose the wrong magnetic order, or give one to a crystal that really has none."], "caution": "The crystal's structure or ground state is in some doubt; see the notes after the results.", "structure": {"cell": {"a": 5.546, "b": 6.452, "c": 12.788, "beta": 93.67}, "sites": [["Mn", "2e", 0.0407, 0.25, 0.3218], ["Mn", "2e", 0.1495, 0.25, 0.8338], ["Mn", "4f", 0.3565, 0.0047, 0.133], ["Si", "2e", 0.8448, 0.25, 0.061], ["O", "2e", 0.1206, 0.25, 0.1143], ["O", "2e", 0.4909, 0.25, 0.7642], ["O", "2e", 0.848, 0.25, 0.9323], ["O", "4f", 0.1048, 0.5475, 0.2726], ["O", "4f", 0.2934, 0.5363, 0.9091], ["Te", "2e", 0.7051, 0.25, 0.652], ["Br", "2e", 0.1545, 0.25, 0.5196], ["Br", "2e", 0.5764, 0.25, 0.3233]], "relaxed_in": "r²SCAN+U+rVV10 (U = 1.7 eV on Mn)", "starting_structure": "a measured one from the Crystallography Open Database"}, "ground_state": {"method": "r²SCAN+U+rVV10", "program": "dft", "energy_above_hull_meV_per_atom": 0, "magnetic_order": "antiferromagnetic"}, "notes_on_the_results": {"notes": ["The anisotropy is not settled, since the spins' response to spin–orbit coupling comes out unstable. An unstable response may be the method's fault, or the calculated collinear order may be no minimum.", "The remaining notes are on the crystal's structure and ground state.", "In its magnetic order, a distortion strains the crystal by up to 0.2% and shifts atoms by up to 0.02 Å, which is averaged out in the structure that is given."]}, "run_times": {"this_calculation": ["r²SCAN single point with force-theorem magnetic anisotropy, stopped by an error, 3 runs (60 atoms, 12 k-points, spin-polarised): 3.8 to 7.5 min each on 16 vCPUs (AMD EPYC), summing to 18 min."]}}